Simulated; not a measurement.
{"molecule": "Ru(MeCp)2", "what": "How bis(methylcyclopentadienyl)ruthenium ionises, takes up an electron and breaks into ions, in the gas", "formula": "C12H14Ru", "ligands": {"MeCp": "methylcyclopentadienyl"}, "about": "Each species is calculated as one molecule in vacuum, in its lowest form found. Molecules are chosen to fill series, and some have never been made.", "series": ["The ions of M(MeCp)2, in the gas", "The ions of Ru(MeCp)X, in the gas", "The ions of RuX2, in the gas", "The ions of Ru(MeCp)₂₋ₙ(dmpd)ₙ, in the gas", "The ions of Ru(MeCp)₂₋ₙHₙ, in the gas", "The ions of Ru(MeCp)₂₋ₙ(NH2)ₙ, in the gas", "Ions by the loss of MeCp from M(MeCp)2, in the gas", "Ions by the loss of MeCp from Ru(MeCp)X, in the gas", "Ions by the loss of X from Ru(MeCp)X, in the gas", "Ions by the loss of X from RuX2, in the gas"], "method": {"program": "PySCF 2.15.1, with density fitting. Our own code converges most of its orbitals, by direct minimisation, moves the atoms, and does some of its sums in a faster order.", "structures": "Relaxed in ωB97X-D3(BJ) and def2-TZVP (def2-SVP on C and H past 12 atoms), with core potentials beyond Kr, and with diffuse s and p functions for an anion. Differences of its forces gave the harmonic vibrations. Hirshfeld's charges and spins rest on spherical, spin-restricted Hartree–Fock atoms in their ground configurations, with fractional fillings.", "search": "A neutral's shapes, conformers and spins were searched with the learned potential OrbMol-v2, and then with DFT. Each ion was relaxed in its likely spins, first in def2-SVP, from the neutral's structure, from forms that the potential proposed and, with up to 8 atoms, from stretched and bent ones. It's the lowest form that any start reached, even if its bonds changed. Other isomers weren't searched for, and may lie lower.", "energies": "Differences of single points on those structures, with all electrons and scalar relativity (X2C), in x2c-TZVPPall with diffuse s, p and d functions (on H, x2c-TZVPall with a diffuse s). Each electronic state is the lowest found in ωB97X-D3(BJ), and the other methods start from it. Open shells are unrestricted, and so is a singlet where that was found to lower it. The main method is ωB97M-V, whose VV10 term is added after convergence, and B2GP-PLYP is a double hybrid. Each species has the spin that is lowest in ωB97M-V, unless all three other functionals put another lower. PBE0, and r²SCAN more so, tend to spread a hole or an extra electron too widely, which makes such ions too stable. An anion counts only if it holds its electron, in ωB97M-V and at its own structure, since the energy of one that doesn't depends on the basis.", "shared_terms": "Every method's value includes the same spin–orbit shift, from two-component X2C with Boettger's screening, in a split-valence basis, with 30% exact and 70% non-collinear Slater exchange, whose spin part is scaled where a transition metal's spin would otherwise change. In tests that scaling itself lowered a state by up to 0.14 eV (2% of an ionisation energy), and which states had it isn't recorded. The shift can also miss much of a degenerate level's lowering, which matters most in small radicals of heavy metals. Adiabatic values and thresholds are for 0 K, with the same unscaled zero-point energies. Vertical ones have none. An affinity is positive where the anion lies below the neutral.", "neutrals_whose_search_was_refined_in_PBE0-D3(BJ)_in_dft": ["Ru(MeCp)2", "Ru(MeCp)", "MeCp"]}, "checks_against_measurements": ["On 24 measured vertical ionisation energies of transition metals' compounds (d⁰ and d¹⁰ halides and oxides, metallocenes and two carbonyls), ωB97M-V is off by a mean of 0.22 eV (2.3%), which passes the limit of 5% that was set beforehand, as do its trends. Its mean signed error is -0.7%, and its largest is 0.64 eV. Its differences between related molecules are 32% off, and 27 of the 30 that are clearly not zero have the right sign. The other methods' mean errors are PBE0-D3(BJ) 3.5% on 24, r²SCAN-D4 4.2% on 24, B2GP-PLYP-D3(BJ) 4.2% on 24, CCSD(T) 1.6% on 16.", "On 23 measured adiabatic ionisation energies of transition metals' compounds (small oxides, carbonyls, Cp compounds and three monofluorides), ωB97M-V is off by a mean of 0.22 eV (2.9%), which passes the limit of 5% that was set beforehand, as do its trends. It had no case like this one, so this counts as unchecked.", "On 16 measured thresholds of dissociative ionisation (of halomethanes, three hydrides and three carbonyls), ωB97M-V is off by a mean of 0.25 eV (2.1%), which passes the limit of 3% that was set beforehand, as do its trends. It had no case like this one, so this counts as unchecked.", "Vertical affinities and the other thresholds have no check of their own."], "check_of_the_search": "120 of these molecules, of up to 25 atoms, were drawn at random and calculated again from other starts, with twice the search. Of 63 main-group ones, 59 kept their ionisation energies and adiabatic affinity within 0.05 eV (about 0.5% of an ionisation energy), and in 1 a value changed by over 0.2 eV or only one search found the ion. Of 57 with a transition metal, 54 kept their ionisation energies and adiabatic affinity within 0.05 eV (about 0.5% of an ionisation energy), and in none a value changed by over 0.2 eV or only one search found the ion.", "check_in_a_second_code": "Psi4 1.11 repeated ωB97M-V's single points for 56 small molecules drawn at random, from its own first guess and with no search for the electronic state. Of 99 adiabatic ionisation energies and affinities, 88 agree within 0.02 eV (about 0.2% of an ionisation energy, or 1% of an affinity), and 9 differ by over 0.1 eV. In 8 of those Psi4's total energies are the higher, as they would be if it stopped in a higher state. The median difference is 0.3 meV. ", "doubts": ["Some of these results are doubtful; see the notes after them."], "ionisation": {"vertical_ionisation_energy": {"eV": {"ωB97M-V": 7.12, "PBE0-D3(BJ)": 7.01, "r²SCAN-D4": 7.03, "B2GP-PLYP-D3(BJ)": 7.27}, "agreement": "They agree on its sign, and span 0.26 eV (4% of ωB97M-V's).", "of_which_eV": {"spin–orbit": -0.04}}, "adiabatic_ionisation_energy": {"eV": {"ωB97M-V": 6.92, "PBE0-D3(BJ)": 6.88, "r²SCAN-D4": 6.85, "B2GP-PLYP-D3(BJ)": 7.07}, "agreement": "They agree on its sign, and span 0.22 eV (3% of ωB97M-V's).", "of_which_eV": {"zero-point": 0.0, "spin–orbit": -0.02}}, "the_ion's_relaxation_from_the_neutral's_structure_in_ωB97M-V_eV": -0.22, "the_orbital_that_is_emptied_in_ωB97M-V": {"percent_on": {"Ru 4d": 85, "C 2p": 13}, "rms_radius_Å": 1.4, "without_that_electron_it_is_a": "doublet"}}, "attachment": {"notes": ["At the neutral's structure, Ru(MeCp)2⁻ isn't bound in these calculations, so no vertical affinity is given.", "No form of Ru(MeCp)2⁻ was found that holds its electron and lies less than 1 eV above Ru(MeCp)2, in ωB97X-D3(BJ) and without zero-point energy."]}, "breaking": {"a_threshold_is": "The least energy that an electron has to bring, for two parts at rest in their lowest forms. An ion can appear later than that, since no barrier or rate of breaking is calculated, and attachment happens only at the molecule's resonances, which aren't calculated either. A negative threshold means that the step gives out energy. To break a bond into neutrals or an ion pair, an electron usually has to excite the molecule first, which can take several eV more than the energy given. Only the breaks that are listed were calculated, and another, such as one within a ligand or the loss of H2 or HX, may need less.", "breaks": [{"parts": [{"species": "Ru(MeCp)", "name": "(methylcyclopentadienyl)ruthenium", "spins": {"Ru(MeCp)": "doublet", "Ru(MeCp)⁺": "singlet", "Ru(MeCp)⁻": "triplet"}, "in_ωB97M-V_eV": {"adiabatic ionisation energy": 5.55, "adiabatic electron affinity": 0.36}}, {"species": "MeCp", "name": "methylcyclopentadienyl radical", "spins": {"MeCp": "doublet", "MeCp⁺": "triplet", "MeCp⁻": "singlet"}, "in_ωB97M-V_eV": {"adiabatic ionisation energy": 8.0, "adiabatic electron affinity": 1.6}}], "thresholds": [{"bond dissociation energy at 0 K": "Ru(MeCp)2 → Ru(MeCp) + MeCp", "eV": {"ωB97M-V": 5.86, "PBE0-D3(BJ)": 5.83, "r²SCAN-D4": 5.79, "B2GP-PLYP-D3(BJ)": 6.29}, "agreement": "They agree on its sign, and span 0.50 eV (9% of ωB97M-V's).", "of_which_eV": {"zero-point": -0.23, "spin–orbit": -0.02}}, {"dissociative ionisation": "e⁻ + Ru(MeCp)2 → Ru(MeCp)⁺ + MeCp + 2 e⁻", "eV": {"ωB97M-V": 11.41, "PBE0-D3(BJ)": 11.36, "r²SCAN-D4": 11.34, "B2GP-PLYP-D3(BJ)": 11.71}, "agreement": "They agree on its sign, and span 0.37 eV (3% of ωB97M-V's).", "of_which_eV": {"zero-point": -0.15, "spin–orbit": -0.01}, "dissociation_energy_of_Ru(MeCp)2⁺_into_these_in_ωB97M-V_eV": 4.49}, {"dissociative ionisation": "e⁻ + Ru(MeCp)2 → Ru(MeCp) + MeCp⁺ + 2 e⁻", "eV": {"ωB97M-V": 13.86, "PBE0-D3(BJ)": 13.73, "r²SCAN-D4": 13.64, "B2GP-PLYP-D3(BJ)": 14.17}, "agreement": "They agree on its sign, and span 0.53 eV (4% of ωB97M-V's).", "of_which_eV": {"zero-point": -0.2, "spin–orbit": -0.02}, "dissociation_energy_of_Ru(MeCp)2⁺_into_these_in_ωB97M-V_eV": 6.94}, {"dissociative attachment": "e⁻ + Ru(MeCp)2 → Ru(MeCp)⁻ + MeCp", "eV": {"ωB97M-V": 5.5, "PBE0-D3(BJ)": 5.33, "r²SCAN-D4": 5.15, "B2GP-PLYP-D3(BJ)": 5.8}, "agreement": "They agree on its sign, and span 0.65 eV (12% of ωB97M-V's).", "of_which_eV": {"zero-point": -0.26, "spin–orbit": -0.03}}, {"dissociative attachment": "e⁻ + Ru(MeCp)2 → Ru(MeCp) + MeCp⁻", "eV": {"ωB97M-V": 4.26, "PBE0-D3(BJ)": 4.28, "r²SCAN-D4": 4.29, "B2GP-PLYP-D3(BJ)": 4.64}, "agreement": "They agree on its sign, and span 0.38 eV (9% of ωB97M-V's).", "of_which_eV": {"zero-point": -0.25, "spin–orbit": -0.02}}, {"ion pair": "e⁻ + Ru(MeCp)2 → Ru(MeCp)⁺ + MeCp⁻ + e⁻", "eV": {"ωB97M-V": 9.81, "PBE0-D3(BJ)": 9.82, "r²SCAN-D4": 9.84, "B2GP-PLYP-D3(BJ)": 10.06}, "agreement": "They agree on its sign, and span 0.25 eV (3% of ωB97M-V's).", "of_which_eV": {"zero-point": -0.17, "spin–orbit": -0.01}}]}], "notes": ["In ωB97M-V the lowest dissociative ionisation here is e⁻ + Ru(MeCp)2 → Ru(MeCp)⁺ + MeCp + 2 e⁻, at 11.41 eV. It's the lowest in the other methods too.", "In ωB97M-V the lowest dissociative attachment here is e⁻ + Ru(MeCp)2 → Ru(MeCp) + MeCp⁻, at 4.26 eV. It's the lowest in the other methods too."]}, "structures": [{"species": "Ru(MeCp)2", "spin": "singlet", "in_ωB97X-D3(BJ)": {"parts": [{"part": "Ru", "count": 1, "Hirshfeld_charge_e": 0.3}, {"part": "MeCp", "count": 2, "distances_Å": {"Ru–C": [2.163, 2.163, 2.167, 2.169, 2.169]}, "Hirshfeld_charge_e": -0.15}], "angles_degrees": {"MeCp–Ru–MeCp": [179]}, "zero_point_energy_eV": 6.183, "atoms_Å": "Ru 0.000 0.000 0.000; C -0.951 -0.111 1.939; C -1.891 -0.505 0.929; C -2.609 -1.820 0.846; C -2.071 0.619 0.056; C -1.249 1.694 0.522; C -0.555 1.242 1.689; H -0.608 -0.738 2.762; H -2.857 -2.068 -0.197; H -1.989 -2.633 1.251; H -3.550 -1.792 1.420; H -2.732 0.647 -0.811; H -1.171 2.684 0.074; H 0.144 1.826 2.287; C 1.719 -1.308 -0.113; C 0.762 -1.698 -1.109; C 0.115 -3.045 -1.243; C 0.596 -0.582 -1.996; C 1.439 0.486 -1.548; C 2.135 0.036 -0.381; H 2.072 -1.938 0.704; H 0.727 -3.716 -1.870; H -0.878 -2.959 -1.708; H -0.009 -3.521 -0.259; H -0.058 -0.560 -2.868; H 1.540 1.463 -2.017; H 2.858 0.610 0.196"}}, {"species": "Ru(MeCp)2⁺", "spin": "doublet", "⟨S²⟩_in_ωB97M-V": 0.76, "starts_relaxed": {"by the learned potential": 28, "by DFT": 3}, "in_ωB97X-D3(BJ)": {"parts": [{"part": "Ru", "count": 1, "Hirshfeld_charge_e": 0.49, "Hirshfeld_spin": 0.91}, {"part": "MeCp", "count": 2, "distances_Å": {"Ru–C": [2.17, 2.171, 2.214, 2.214, 2.27]}, "Hirshfeld_charge_e": 0.26, "Hirshfeld_spin": 0.04}], "angles_degrees": {"MeCp–Ru–MeCp": [178]}, "zero_point_energy_eV": 6.184, "atoms_Å": "Ru 0.000 0.000 0.000; C -1.748 -0.659 1.189; C -2.256 0.195 0.162; C -3.251 -0.181 -0.892; C -1.626 1.468 0.317; C -0.761 1.416 1.458; C -0.836 0.093 2.001; H -2.027 -1.702 1.337; H -3.099 0.401 -1.812; H -3.198 -1.252 -1.130; H -4.268 0.032 -0.525; H -1.796 2.337 -0.320; H -0.172 2.243 1.854; H -0.316 -0.273 2.885; C 1.196 -1.659 -0.846; C 0.811 -0.835 -1.948; C -0.002 -1.259 -3.132; C 1.333 0.472 -1.705; C 2.070 0.450 -0.475; C 1.984 -0.876 0.059; H 0.945 -2.714 -0.730; H 0.671 -1.626 -3.924; H -0.578 -0.419 -3.544; H -0.691 -2.076 -2.873; H 1.203 1.335 -2.359; H 2.616 1.288 -0.041; H 2.455 -1.234 0.974"}}], "notes_on_the_results": {"doubts": ["The methods disagree on the spin of Ru(MeCp)⁻: the quintet is lower in ωB97M-V, by up to 0.05 eV. The relaxed Ru(MeCp)⁻ is taken as the triplet in every method.", "The methods disagree on the spin of MeCp⁺: the singlet is lower in ωB97M-V, by up to 0.04 eV. The relaxed MeCp⁺ is taken as the triplet in every method.", "In PBE0-D3(BJ) and r²SCAN-D4, Ru(MeCp)2⁺ at the neutral's structure slid away from the electronic state that it started in."]}, "run_times": ["ωB97X-D3(BJ) relaxations of a neutral species, with its vibrations, and its single points in four functionals and with spin–orbit coupling, and its ions at that structure, its Hartree–Fock orbitals and its dipole in small fields, in PySCF (27 atoms): 2,073 s on 16 vCPUs (AMD EPYC).", "search over the ions' shapes, conformers and spins, with the learned potential OrbMol-v2, 3 runs (13 to 27 atoms): 58 to 195 s each on 4 vCPUs (AMD EPYC, Intel Xeon).", "ωB97X-D3(BJ) relaxations of a cation, with its vibrations, and its single points in four functionals and with spin–orbit coupling, in PySCF (27 atoms): 3,528 s on 16 vCPUs (AMD EPYC).", "ωB97X-D3(BJ) relaxations of an anion, in PySCF (27 atoms): 1,798 s on 16 vCPUs (Intel Xeon).", "ωB97X-D3(BJ) relaxations of a neutral species, with its vibrations, and its single points in four functionals and with spin–orbit coupling, and its ions at that structure, its Hartree–Fock orbitals and its dipole in small fields, in PySCF (14 atoms): 1,453 s on 8 vCPUs (AMD EPYC).", "ωB97X-D3(BJ) relaxations of a cation, with its vibrations, and its single points in four functionals and with spin–orbit coupling, in PySCF (14 atoms): 474 s on 8 vCPUs (AMD EPYC).", "ωB97X-D3(BJ) relaxations of an anion, with its vibrations, and its single points in four functionals and with spin–orbit coupling, in PySCF (14 atoms): 1,745 s on 8 vCPUs (Intel Xeon).", "ωB97X-D3(BJ) relaxations of a neutral species, with its vibrations, and its single points in four functionals and with spin–orbit coupling, and its ions at that structure, its Hartree–Fock orbitals and its dipole in small fields, in PySCF (13 atoms): 669 s on 4 vCPUs (AMD EPYC).", "ωB97X-D3(BJ) relaxations of a cation, with its vibrations, and its single points in four functionals and with spin–orbit coupling, in PySCF (13 atoms): 481 s on 4 vCPUs (AMD EPYC).", "ωB97X-D3(BJ) relaxations of an anion, with its vibrations, and its single points in four functionals and with spin–orbit coupling, in PySCF (13 atoms): 534 s on 4 vCPUs (AMD EPYC)."]}